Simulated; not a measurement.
{"formula": "Pu3Ga4Al7", "space_group": "C2/m", "property": "relaxed structure and formation energy", "method": {"name": "r²SCAN", "program": "dft", "known_error": "On compounds of Pa to Cm in our tests, with or without rVV10, it missed over 50 measured formation enthalpies by 0.07 to 0.08 eV per atom and 147 volumes by 2.2% on average."}, "notes": ["A learned potential took the relaxation's first steps, and DFT finished it. No distortion of lower symmetry was looked for, except any that an order of spins or orbitals brings, so the crystal may be unstable against one.", "The values with spin–orbit coupling rest on a further run, with no atom moved and the spins started along c. All the others leave it out. With Pa to Cm we haven't tested the coupling's effect on the formation energy against measurement, and it can differ much between functionals and between programs.", "The hull is built from a list of measured and predicted phases of these elements, in the same method. Most of those were relaxed by a learned potential and then loosely by DFT, which in a few left the potential's cell as it was.", "In our tests the cohesive energies of Th to Cm missed by up to 1 eV per atom.", "The density takes Pu's mass number as 244.", "The states at the Fermi level are averaged over about 0.1 eV.", "A label such as Pu1 counts that element's sites, in the structure's order.", "Our list of phases has no other structure of this formula, so none was compared.", "A partly filled 5f shell has several states in r²SCAN, and a calculation can end in one that is up to 0.1 eV per atom above the lowest, with another gap and another ranking of the magnetic orders. In our tests, r²SCAN's volumes for metals with moments on plutonium ran from 6% too small to 10% too large.", "The moments on plutonium are the spins alone, without the orbital moment, which opposes the spin and is usually as large or larger. The real moments on plutonium, and their order, may be quite different, and in many such metals they vanish. With five 5f electrons plutonium's real moment is about 1 μB at most, and with six it is zero, so a larger spin here doesn't mean a larger real moment.", "Plutonium has no stable isotope, so this crystal is radioactive.", "DFT can miss strong correlation in the 5f bands of plutonium, so the real states at the Fermi level may be quite different.", "r²SCAN can give a metal moments that are too large, or that the real one lacks, and can choose the wrong order."], "caution": "Some of these results are doubtful; see the notes after them.", "values": {"formation_energy_eV_per_atom": -0.417, "energy_above_hull_meV_per_atom": 0, "cohesive_energy_eV_per_atom": 3.72, "band_gap_eV": 0.0, "states_at_fermi_level_per_eV_per_atom": 0.54, "unenhanced_sommerfeld_coefficient_mJ_per_K2_per_mol_of_atoms": 1.28, "density_g_per_cm3": 7.52, "volume_Å3_per_atom": 18.93, "magnetic_order": "antiferromagnetic", "kind_of_order_is_decided_in_this_method": true, "net_moment_μB_per_formula_unit": 0.0, "formation_energy_with_spin_orbit_eV_per_atom": -0.405, "band_gap_with_spin_orbit_eV": 0.0, "states_at_fermi_level_with_spin_orbit_per_eV_per_atom": 0.71, "dimensions_of_bonding": 3, "is_polar": false, "nearest_neighbours_Å": {"Ga–Al": 2.53, "Pu–Ga": 3.09}, "neighbours": {"Pu1": "6 Ga (2 at 3.15 and 4 at 3.17 Å) and 10 Al (4 at 3.29, 2 at 3.33 and 4 at 3.55 Å)", "Pu2": "5 Ga (2 at 3.09, 2 at 3.14 and 1 at 3.62 Å) and 10 Al at 3.10 to 3.51 Å", "Ga1": "6 Al at 2.56 to 2.79 Å and 4 Pu (2 at 3.09, 1 at 3.15 and 1 at 3.62 Å) [1 more Al at 3.59 Å]", "Ga2": "5 Al at 2.53 to 2.66 Å and 4 Pu (2 at 3.14 and 2 at 3.17 Å)", "Al1": "2 Ga at 2.79 Å, 6 Al (2 at 2.93 and 4 at 2.97 Å) and 4 Pu at 3.14 Å [cuboctahedron]", "Al2": "3 Ga (2 at 2.60 and 1 at 2.66 Å), 3 Al (2 at 2.83 and 1 at 2.93 Å) and 4 Pu (2 at 3.15, 1 at 3.33 and 1 at 3.38 Å) [2 more Al at 3.29 Å]", "Al3": "4 Ga (1 at 2.53, 2 at 2.56 and 1 at 2.65 Å), 1 Al at 2.68 Å and 5 Pu (2 at 3.15, 2 at 3.29 and 1 at 3.51 Å)", "Al4": "3 Ga (1 at 2.55 and 2 at 2.74 Å), 5 Al (1 at 2.68, 2 at 2.83 and 2 at 2.97 Å) and 4 Pu (1 at 3.10, 1 at 3.13 and 2 at 3.55 Å)"}, "shortest_distances_of_other_pairs_Å": {"Ga–Ga": 3.74}, "lowest_mixture_of_other_formulas": [{"formula": "PuGa2Al2", "space_group": "I4/mmm", "share_of_atoms": 0.714, "formation_energy_eV_per_atom": -0.425, "structure_is_by_analogy": true}, {"formula": "PuAl3", "space_group": "P6_3/mmc", "share_of_atoms": 0.286, "formation_energy_eV_per_atom": -0.38, "structure_is_from": "the Materials Project"}], "energy_above_that_mixture_meV_per_atom": -4}, "structure": {"cell": {"a": 15.882, "b": 4.238, "c": 9.85, "beta": 126.94}, "sites": [["Pu", "2a", 0, 0, 0], ["Pu", "4i", 0.3173, 0, 0.3136], ["Ga", "4i", 0.1309, 0, 0.8547], ["Ga", "4i", 0.3408, 0, 0.7233], ["Al", "2c", 0, 0, 0.5], ["Al", "4i", 0.1518, 0, 0.4226], ["Al", "4i", 0.3308, 0, 0.9703], ["Al", "4i", 0.4951, 0, 0.7067]], "relaxed_in": "r²SCAN", "before_relaxation": {"source": "a calculated one from the Alexandria database", "space_group": "C2/m", "cell": {"a": 15.87, "b": 4.276, "c": 9.898, "beta": 127.25}, "sites": [["Pu", "2a", 0, 0, 0], ["Pu", "4i", 0.3129, 0, 0.3079], ["Ga", "4i", 0.1311, 0, 0.8526], ["Ga", "4i", 0.3429, 0, 0.7264], ["Al", "2c", 0, 0, 0.5], ["Al", "4i", 0.1519, 0, 0.4251], ["Al", "4i", 0.3338, 0, 0.9744], ["Al", "4i", 0.4938, 0, 0.6977]]}}, "notes_on_the_results": {"notes": ["The formation energy is relative to distorted δ-Pu (not its usual form, antiferromagnetic in r²SCAN, unlike the real metal), α-Ga and fcc Al.", "The relaxed crystal is itself among the listed phases, one from Alexandria.", "Spin–orbit coupling's change in the states at the Fermi level is so large that it may come from a sharp peak in the density of states, and is then unreliable."]}, "run_times": {"relaxation_and_ground_state": ["The learned potential PET-OMat, first guess at the structure, which DFT may not use (14 atoms): 8 s on 4 vCPUs (AMD EPYC).", "r²SCAN single point (14 atoms, 40 k-points, spin-polarised): 28 s on 4 vCPUs (AMD EPYC).", "r²SCAN single point, 20 runs (spin-polarised): from 16 s (14 atoms, 135 k-points, light settings) to 7.0 min (28 atoms, 200 k-points) on 16 vCPUs, summing to 26 min.", "r²SCAN relaxation, 2 runs (spin-polarised): 3.8 min (14 atoms, 135 k-points, 7 steps) and 17 min (28 atoms, 80 k-points, 8 steps) on 16 vCPUs (Intel Xeon).", "r²SCAN single point with band energies, with its SCF unconverged (28 atoms, 200 k-points, bands at 250 k-points, spin-polarised): 6.7 min on 16 vCPUs (AMD EPYC).", "r²SCAN single point with band energies (28 atoms, 200 k-points, bands at 250 k-points, spin-polarised): 12 min on 16 vCPUs (Intel Xeon).", "r²SCAN single point with density of states (28 atoms, 36 k-points, 288-point k-mesh for the density of states, spin-polarised): 1.7 min on 16 vCPUs (AMD EPYC).", "r²SCAN+SOC single point with density of states, with its SCF unconverged (28 atoms, 36 k-points, 288-point k-mesh for the density of states): 14 min on 16 vCPUs (AMD EPYC).", "r²SCAN+SOC single point with density of states (28 atoms, 36 k-points, 288-point k-mesh for the density of states): 90 min on 32 vCPUs (Intel Xeon).", "Together these used 69 vCPU-hours."]}}